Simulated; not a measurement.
{"material": "amorphous Ge₄₆S₄₉Te₅", "nominal_atomic_percent": {"Ge": 46.0, "S": 49.0, "Te": 5.0}, "how_its_cells_were_made": "A learned potential (a NEP) cooled 6 melts of about 100 atoms (starting temperature 1200 K) at 0.7 K/ps, under 0.3 GPa, and another, PET-MAD, annealed them. VASP, in r²SCAN+rVV10 without spin, then relaxed each glass's atoms and volume at 0 K. The melts were cooled under a load, which was chosen to bring six trial glasses near their measured densities. So fast a quench leaves more disorder than a real glass has, and the composition may really crystallise or unmix.", "cell": "Number 3 of 6. One cell's values scatter about the glass's.", "atoms_in_the_cell": {"Ge": 46, "S": 49, "Te": 5}, "structure": {"method": "A learned potential's quench, last relaxed in r²SCAN+rVV10 by our DFT code.", "cubic_cell_side_angstrom": 13.657, "positions_angstrom": {"Ge": [[2.19, 8.96, 1.92], [10.39, 5.63, 10.22], [5.2, 3.7, 7.52], [12.46, 9.67, 3.21], [4.94, 11.86, 5.41], [7.91, 2.79, 10.9], [0.42, 1.05, 3.69], [12.46, 4.99, 13.02], [6.35, 0.19, 6.53], [7.77, 10.21, 11.69], [12.85, 1.65, 0.37], [6.13, 3.83, 2.53], [7.99, 12.43, 12.75], [9.92, 4.38, 3.81], [11.77, 3.27, 2.19], [11.85, 13.31, 12.95], [13.16, 11.45, 4.86], [4.41, 5.93, 6.3], [5.38, 10.12, 3.48], [2.56, 12.87, 5.84], [10.82, 9.36, 6.67], [6.1, 8.32, 11.95], [1.24, 2.56, 12.92], [2.84, 0.16, 1.59], [0.53, 7.53, 7.04], [11.09, 3.09, 12.16], [7.21, 2.0, 13.2], [11.04, 10.74, 10.03], [2.14, 10.04, 12.35], [2.86, 5.4, 9.94], [4.33, 13.54, 8.79], [9.13, 11.8, 1.18], [3.03, 8.37, 9.06], [5.8, 9.7, 0.98], [13.63, 12.42, 11.42], [7.3, 9.42, 6.17], [5.47, 3.38, 10.12], [1.95, 2.06, 10.57], [9.43, 3.44, 8.8], [8.05, 1.1, 2.82], [4.12, 6.75, 2.42], [11.31, 7.33, 5.29], [9.96, 7.57, 13.16], [8.49, 8.45, 9.12], [10.68, 8.5, 1.87], [8.21, 1.82, 6.33]], "S": [[8.09, 12.57, 3.05], [7.95, 10.56, 9.44], [4.42, 6.59, 8.7], [9.86, 7.23, 3.61], [13.34, 7.89, 4.42], [1.01, 4.78, 12.58], [10.01, 9.76, 12.11], [6.77, 8.55, 4.25], [1.54, 7.17, 10.27], [4.18, 4.72, 3.33], [13.28, 10.35, 10.69], [4.5, 1.6, 6.86], [0.28, 9.94, 1.51], [6.03, 3.75, 0.3], [12.55, 10.76, 6.94], [9.46, 1.91, 4.4], [6.17, 13.62, 13.23], [2.98, 2.25, 0.61], [1.95, 12.4, 12.44], [2.6, 0.96, 4.14], [9.13, 10.75, 6.16], [7.75, 5.1, 3.25], [8.99, 1.8, 0.95], [3.44, 8.56, 3.81], [6.68, 13.59, 8.76], [11.69, 3.61, 9.96], [5.91, 7.37, 1.32], [4.21, 1.41, 10.59], [5.97, 1.71, 3.3], [10.8, 8.54, 8.85], [1.67, 11.2, 4.5], [2.25, 6.87, 1.21], [7.81, 7.54, 7.22], [7.37, 3.85, 6.76], [13.6, 3.17, 3.62], [4.21, 4.72, 11.54], [9.16, 4.5, 12.08], [12.67, 13.63, 5.05], [1.86, 3.68, 8.95], [5.51, 10.42, 7.06], [7.68, 7.08, 10.63], [9.96, 1.54, 7.68], [2.2, 9.21, 7.26], [12.23, 5.46, 1.51], [3.51, 10.31, 0.71], [8.71, 9.71, 1.79], [11.87, 6.91, 11.9], [0.41, 0.03, 1.67], [11.32, 12.14, 1.19]], "Te": [[4.31, 10.11, 10.52], [1.82, 5.43, 6.04], [11.22, 5.07, 6.44], [0.29, 0.4, 9.39], [9.82, 13.63, 11.32]]}}, "density": {"method": "The volume that VASP's r²SCAN+rVV10 gave after the learned potential's quench.", "known_error": "It was about 4% under the measured density in 32 chalcogenide glasses and films.", "g_per_cm3": 3.62}, "thermal_conductivity": {"method": "Calculated by the harmonic theory of Allen and Feldman, in r²SCAN+rVV10 without spin, by our plane-wave PAW DFT code. That relaxed the cell's atoms again at its volume, to 0.003 eV/Å, and found its force constants by perturbation theory, at 300 eV and Γ. They were interpolated to 4×4×4 wavevectors, with the long-ranged forces of the Born charges. A mode's diffusivity sums its couplings to the others by the heat flux, and we gave that sum's delta function a Gaussian's standard deviation of 0.55 meV, which is four spacings of the lower half of the modes. The modes have Bose–Einstein statistics, and the structure is frozen at every temperature. Anharmonicity, the long free paths of sound waves, any electrons' heat and a film's interfaces are left out.", "known_error": "It usually reads low, and it failed its check on changes. For about 35 chalcogenide glasses and films at room temperature, it gave a median of about 0.75 of the measured value, and 0.6 to 1.15 for eight in ten. Most bulk selenides read about 0.7, as did Ge₂Sb₂Te₅, the best-measured film, while one laboratory's films and two Te-rich glasses mostly read high. It followed the changes among bulk Ge–Ga–Se glasses, but among like tellurides it did worse than assuming none. Other temperatures are unchecked, and many such glasses soften or crystallise below 600 K.", "cautions": ["Some of these results are doubtful; see the notes after them."], "at_300_k_w_per_m_k": 0.222, "along_x_y_and_z_at_300_k_w_per_m_k": [0.222, 0.219, 0.226], "by_temperature_w_per_m_k": {"100 K": 0.184, "150 K": 0.204, "200 K": 0.214, "250 K": 0.219, "300 K": 0.222, "400 K": 0.226, "500 K": 0.228, "600 K": 0.229}, "notes_on_the_results": {"cautions": ["In this cell, some interpolated modes away from Γ are imaginary, and are left out."]}}, "dielectric_response": {"method": "Perturbation theory in r²SCAN+rVV10 by our DFT code, on one shifted k-point, with the ions' part from the harmonic modes at Γ. One soft mode can dominate that part in a cell.", "known_error": "These weren't checked against measurements, and defect levels in a quenched cell's gap can inflate them. In 99 chalcogenide cells the electronic constant was a median 6% above that of a method in VASP, and the static one 9%.", "electronic_dielectric_constant": 8.57, "static_dielectric_constant": 15.6, "mean_born_charges_e": {"Ge": 2.1, "S": -1.82, "Te": -1.49}}, "run_times": ["r²SCAN+rVV10 relaxation, perturbation theory with a field and Allen–Feldman sums in our DFT code (100 atoms): 668 s on 16 vCPUs (AMD EPYC)."]}